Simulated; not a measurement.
{"formula": "In7GeIrO8", "space_group": "F-43m", "property": "point defect", "of": {"defect": "interstitial H"}, "method": {"name": "HSE06 supercell at one k-point, with the atoms held where r²SCAN left them after a search in PBEsol, and corrected for its size", "program": "VASP 6.6.1, with our DFT code for the band gap and the permittivities, and pydefect 0.10.1 for the correction", "known_error": "Hydrogen's levels were 0.09 eV from measured ones on average in eight semiconductors."}, "notes": ["This method can miss carriers that trap themselves on low-spin Co in its oxides, so it may miss one on Ir here, and a shallow level may in truth be deep.", "Only its likeliest places were calculated, so a lower one may have been missed. Only the nearest neighbours are listed, so longer bonds may be left out.", "A shallow level's depth isn't the hybrid's own, since the model takes its mass and permittivity from the study in r²SCAN.", "The remaining notes are on the crystal's structure and ground state.", "The gap of an oxide of Zn, Cd, In or tetravalent Sn in r²SCAN is often half the real one."], "caution": "Some of these results are doubtful; see the notes after them.", "values": {"host_band_gap_eV": 1.38, "stable_charges": [1, 0], "transition_levels": [{"charges": "+1/0", "above_valence_band_eV": 1.38, "below_conduction_band_eV": 0.0, "kind": "shallow donor"}]}, "structure": {"cell": {"a": 10.162}, "sites": [["In", "4a", 0, 0, 0], ["In", "24g", 0.5007, 0.25, 0.25], ["Ge", "4b", 0.5, 0.5, 0.5], ["Ir", "4c", 0.25, 0.25, 0.25], ["O", "16e", 0.6011, 0.6011, 0.6011], ["O", "16e", 0.8796, 0.8796, 0.8796]], "relaxed_in": "r²SCAN", "starting_structure": "a calculated one from the Materials Project"}, "ground_state": {"method": "r²SCAN", "program": "our DFT code", "energy_above_hull_meV_per_atom": 0, "magnetic_order": "none"}, "notes_on_the_results": {"notes": ["Charges from +1 to −1 were calculated, in a supercell of 68 atoms whose images lie 10.2 Å apart. There, at one mean-value k-point, away from Γ, VASP relaxed 15 defect structures with PBEsol, and then, with r²SCAN, the best at each charge that the defect held. A relaxation stops, often at its first step in the second functional, once it is predicted to gain under 4 meV more in the first or 8 meV in the second, and that gain is counted. One that runs out of steps may have up to 50 meV left. The size correction (after Kumagai and Oba) uses a static permittivity of 16.5.", "VASP then ran HSE06 on two of the defect's structures and on the perfect cell, with the atoms held. Those are the states that were stable in r²SCAN or might become so, and the hybrid hasn't tested any other charge. The valence-band top is the perfect cell's highest level, moved by r²SCAN's step from its k-point to the true top, and the gap of 1.4 eV is HSE06's by our DFT code. These values leave out spin–orbit coupling, which narrows the ground state's gap by 0.10 eV.", "As the Fermi level rises through the gap, the defect's charge goes from +1 to 0. (+1/0) is shallow: no deeper state of its electron was found, and a hydrogen-like model with a calculated band mass of 0.14 free-electron masses binds it by under 0.01 eV. No negative state was found to be stable in the gap.", "Counting from the valence-band top, the study from r²SCAN's energies, in the same gap, has (+1/0) shallow, under 0.01 eV from the conduction-band bottom by a hydrogen-like model.", "At a charge of +1, it has 1 Ir at 1.58 Å.", "In HSE06 some of the charge is in a band at a charge of 0, so that state is left out.", "These further numbers aren't settled. A state at a charge of 0 isn't counted, since some of the charge is in a band. If it is counted, then by HSE06's own states, at +1 and 0, (+1/0) lies 0.68 eV inside the conduction band. The energy of so spread an electron depends on the cell. At its one k-point, the perfect crystal's lowest empty level lies 0.96 eV above the conduction-band bottom, and the electron gains up to 0.12 eV by exchange with itself."]}, "run_times": {"this_property": ["Our DFT code, HSE06 single point (17 atoms, 4×4×4 k-mesh): 34 s on 16 vCPUs (AMD EPYC).", "Our DFT code, r²SCAN single point with band energies (17 atoms, 4×4×4 k-mesh, bands at 4 k-points): 11 s on 4 vCPUs (AMD EPYC).", "Our DFT code, r²SCAN DFPT Γ-point phonons, permittivity and Born charges with their ground state (17 atoms, 5×5×5 k-mesh, further k-points of its own for the field's response): 2.2 min on 16 vCPUs (AMD EPYC).", "pydefect, finite-size charge corrections, 16 runs: 2 to 3 s each on 4 vCPUs (AMD EPYC), summing to 42 s.", "Its runs, timed or not, include those on the perfect crystal, and the semilocal search for the defect's structures."]}}